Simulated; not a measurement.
{"formula": "Sc4AsSe2S", "space_group": "P2/m", "property": "relaxed structure and formation energy", "method": {"name": "r²SCAN", "program": "dft", "known_error": "On compounds other than oxides and halides in our tests, it missed measured formation enthalpies by 0.06 eV per atom and volumes by 1.6% on average. Its competing phases and elements may have used any of our builds. Put on one zero, their energies agreed within 0.13 meV per atom in nine of ten, but about one magnetic run in fifty ended in another state."}, "notes": ["A learned potential took the relaxation's first steps, and DFT finished it. No distortion of lower symmetry was looked for, except any that an order of spins or orbitals brings, so the crystal may be unstable against one.", "The hull is built from a list of measured and predicted phases of these elements, in the same method. Most of those were relaxed by a learned potential and then loosely by DFT, which in a few left the potential's cell as it was.", "In our tests the cohesive energies of 22 transition metals missed by 0.4 eV per atom on average, and a compound carries its elements' errors in proportion.", "The states at the Fermi level are averaged over about 0.1 eV.", "A label such as Sc1 counts that element's sites, in the structure's order.", "The formation energy is relative to hcp Sc (ferromagnetic in r²SCAN, unlike the real metal; the moments lower that metal by about 40 meV per Sc atom), black As (not its usual form), trigonal Se and orthorhombic S₈.", "Our list of phases has no other structure of this formula, so none was compared."], "values": {"formation_energy_eV_per_atom": -1.864, "energy_above_hull_meV_per_atom": 28, "cohesive_energy_eV_per_atom": 5.24, "band_gap_eV": 0.0, "states_at_fermi_level_per_eV_per_atom": 0.48, "unenhanced_sommerfeld_coefficient_mJ_per_K2_per_mol_of_atoms": 1.14, "density_g_per_cm3": 4.67, "volume_Å3_per_atom": 19.77, "magnetic_order": "none", "dimensions_of_bonding": 3, "is_polar": false, "nearest_neighbours_Å": {"Sc–S": 2.61, "Sc–As": 2.65, "Sc–Se": 2.76}, "neighbours": {"Sc1": "2 S at 2.61 Å, 1 As at 2.65 Å, 3 Se (1 at 2.77 and 2 at 2.81 Å) and 3 Sc (1 at 3.56 and 2 at 3.63 Å) [ScS₂AsSe₃ octahedron, angles 86 to 94°]", "Sc2": "1 S at 2.62 Å, 2 As at 2.65 Å, 3 Se (2 at 2.76 and 1 at 2.80 Å) and 9 Sc at 3.63 to 3.86 Å [ScSAs₂Se₃ octahedron, angles 86 to 93°]", "As": "6 Sc at 2.65 Å", "Se1": "6 Sc (2 at 2.80 and 4 at 2.81 Å)", "Se2": "6 Sc (4 at 2.76 and 2 at 2.77 Å)", "S": "6 Sc (4 at 2.61 and 2 at 2.62 Å)"}, "lowest_mixture_of_other_formulas": [{"formula": "Sc2AsSe", "space_group": "P6_3/mmc", "share_of_atoms": 0.5, "formation_energy_eV_per_atom": -1.767, "structure_is_from": "Alexandria"}, {"formula": "Sc2SeS", "space_group": "P6_3/mmc", "share_of_atoms": 0.5, "formation_energy_eV_per_atom": -2.017, "structure_is_by_analogy": true}], "energy_above_that_mixture_meV_per_atom": 28}, "structure": {"cell": {"a": 6.593, "b": 3.812, "c": 6.668, "beta": 109.31}, "sites": [["Sc", "2m", 0.263, 0, 0.7734], ["Sc", "2n", 0.2481, 0.5, 0.2316], ["As", "1a", 0, 0, 0], ["Se", "1f", 0, 0.5, 0.5], ["Se", "1g", 0.5, 0, 0.5], ["S", "1e", 0.5, 0.5, 0]], "relaxed_in": "r²SCAN", "before_relaxation": {"source": "a calculated one from the Alexandria database", "space_group": "P2/m", "cell": {"a": 6.611, "b": 3.816, "c": 6.694, "beta": 109.19}, "sites": [["Sc", "2m", 0.2642, 0, 0.7739], ["Sc", "2n", 0.25, 0.5, 0.2313], ["As", "1a", 0, 0, 0], ["Se", "1f", 0, 0.5, 0.5], ["Se", "1g", 0.5, 0, 0.5], ["S", "1e", 0.5, 0.5, 0]]}}, "notes_on_the_results": {"notes": ["Through its 1 As, 3 Se and 2 S, Sc1 shares edges with 12 Sc, and corners with 6 Sc (Sc–S/As/Se–Sc 180°). Through its 2 As, 3 Se and 1 S, Sc2 shares edges with 12 Sc, and corners with 6 Sc (Sc–S/As/Se–Sc 180°).", "No lower state came from starting with parallel spins."]}, "run_times": {"relaxation_and_ground_state": ["The learned potential PET-MAD, first guess at the structure, which DFT may not use (8 atoms): 14 s on 4 vCPUs (AMD EPYC).", "r²SCAN single point, 4 runs (8 atoms): from 13 s (54 k-points, spin-polarised) to 21 s (224 k-points, spin-polarised, light settings) on 4 vCPUs (AMD EPYC), summing to 66 s.", "r²SCAN single point (8 atoms, 560 k-points): 11 s on 16 vCPUs (AMD EPYC).", "r²SCAN relaxation, 2 runs (8 atoms): 12 s (240 k-points, 5 steps) and 17 s (560 k-points, 4 steps) on 16 vCPUs (AMD EPYC).", "r²SCAN single point with band energies (8 atoms, 250 k-points, bands at 394 k-points): 16 s on 16 vCPUs (AMD EPYC).", "Together these used 20 vCPU-minutes."]}}